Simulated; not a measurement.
{"formula": "Li3BO3", "space_group": "P2_1/c", "property": "point defect", "of": {"defect": "Si on B's site"}, "method": {"name": "DD-RSH-CAM supercell at one k-point, with the atoms held where r²SCAN left them after a search in PBEsol, and corrected for its size", "program": "VASP 6.6.1, with our DFT code for the band gap and the permittivities, and pydefect 0.10.1 for the correction", "known_error": "Seventeen donors' levels were 0.19 eV from measured ones on average, but the six deeper than 0.1 eV were 0.4 off and the worst 1.7."}, "notes": ["Charges from +1 to −1 were calculated, in a supercell of 112 atoms whose images lie 9.5 Å apart. There, at one mean-value k-point, away from Γ, VASP relaxed nine defect structures with PBEsol, and then, with r²SCAN, the best at each charge that the defect held. A relaxation stops, often at its first step in the second functional, once it is predicted to gain under 4 meV more in the first or 8 meV in the second, and that gain is counted. One that runs out of steps may have up to 50 meV left. The size correction (after Kumagai and Oba) uses a static permittivity of 5.3 to 8.5 by axis.", "Only the nearest neighbours are listed, so longer bonds may be left out.", "In our tests on nine oxides of Zn, Cd or main-group metals, DD-RSH-CAM's gap was always wider than the measured one, by 0.7 eV on average. So this gap may be too wide, and levels may lie nearer one edge or both than is given.", "The remaining notes are on the crystal's structure and ground state.", "The gap in r²SCAN is typically 20 to 30% too narrow, by our tests."], "caution": "Some of these results are doubtful; see the notes after them.", "values": {"host_band_gap_eV": 10.01, "stable_charges": [1, -1], "transition_levels": [{"charges": "+1/-1", "above_valence_band_eV": 6.99, "below_conduction_band_eV": 3.02}]}, "structure": {"cell": {"a": 3.24, "b": 9.143, "c": 8.272, "beta": 101}, "sites": [["Li", "4e", 0.0087, 0.2324, 0.4826], ["Li", "4e", 0.2239, 0.0231, 0.8879], ["Li", "4e", 0.4076, 0.5729, 0.8671], ["B", "4e", 0.302, 0.1861, 0.2458], ["O", "4e", 0.1363, 0.1736, 0.7215], ["O", "4e", 0.2725, 0.0935, 0.1118], ["O", "4e", 0.4728, 0.1375, 0.4015]], "relaxed_in": "r²SCAN", "starting_structure": "a measured one from the Crystallography Open Database"}, "ground_state": {"method": "r²SCAN", "program": "our DFT code", "energy_above_hull_meV_per_atom": 0, "magnetic_order": "none"}, "notes_on_the_results": {"notes": ["VASP then ran DD-RSH-CAM on three of the defect's structures and on the perfect cell, with the atoms held. Those are the states that were stable in r²SCAN or might become so, and the hybrid hasn't tested any other charge. The valence-band top is the perfect cell's highest level, moved by r²SCAN's step from its k-point to the true top, and the gap of 10.0 eV is DD-RSH-CAM's by our DFT code. DD-RSH-CAM's share of exact exchange falls from 100% at short range to 39% at long range, which is the inverse of the crystal's electronic permittivity, and is half way between at 0.3 Å.", "As the Fermi level rises through the gap, the defect's charge goes from +1 to −1. (+1/−1) lies 6.99 eV above the valence-band top and 3.02 eV below the conduction-band bottom. It takes more than one electron at once (negative U), and there the charge 0 lies 0.42 eV higher.", "Counting from the valence-band top, the study from r²SCAN's energies, in HSE06's gap of 7.3 eV, has (+1/−1) at 4.89 eV. That puts (+1/−1) 2.38 eV below HSE06's conduction-band bottom.", "At a charge of +1, it has 4 O at 1.60 to 1.73 Å, where B had 3 O at 1.38 Å, and lies 0.5 Å off the site, and one O atom has moved 0.8 Å towards the defect's site. At a charge of −1, it has 3 O at 1.64 to 1.68 Å, where B had 3 O at 1.38 Å, and lies 0.6 Å off the site.", "At a charge of −1, DD-RSH-CAM leaves a force of 1.0 eV/Å, net of any in the perfect cell, on an atom, so that state might gain up to some tenths of an eV by relaxing."]}, "run_times": {"this_property": ["Our DFT code, r²SCAN DFPT permittivity and Born charges with their ground state (28 atoms, 48 k-points, further k-points of its own for the field's response): 13 s on 16 vCPUs (AMD EPYC).", "Our DFT code, RPA@r²SCAN dielectric matrix at one q-point with its ground state (28 atoms, 3 k-points, 1,003 empty bands, 150 eV screening cutoff): 17 s on 16 vCPUs (AMD EPYC).", "Our DFT code, DD-RSH-CAM single point (28 atoms, 20 k-points): 40 s on 16 vCPUs (AMD EPYC).", "Our DFT code, r²SCAN single point (28 atoms, 48 k-points): 10 s on 4 vCPUs (AMD EPYC).", "Our DFT code, HSE06 single point (28 atoms, 20 k-points): 38 s on 16 vCPUs (AMD EPYC).", "Our DFT code, r²SCAN single point with band energies (28 atoms, 108 k-points, bands at 4 k-points): 7 s on 16 vCPUs (AMD EPYC).", "Our DFT code, r²SCAN DFPT Γ-point phonons, permittivity and Born charges with their ground state (28 atoms, 48 k-points, further k-points of its own for the field's response): 37 s on 16 vCPUs (AMD EPYC).", "pydefect, finite-size charge corrections, 10 runs: 2 to 3 s each on 4 vCPUs (AMD EPYC), summing to 24 s.", "Its runs, timed or not, include those on the perfect crystal, and the semilocal search for the defect's structures."]}}